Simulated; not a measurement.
{"formula": "ZnPdF6", "space_group": "R-3", "property": "point defect", "of": {"defect": "Li on Zn's site"}, "method": {"name": "HSE06 supercell at one k-point, with the atoms held where r²SCAN left them after a search in PBEsol, and corrected for its size", "program": "VASP 6.6.1, with our DFT code for the band gap and the permittivities, and pydefect 0.10.1 for the correction", "known_error": "Only two deep acceptors' levels were checked, which were 0.06 and 0.13 eV deeper than measured; it binds localised holes less deeply than our study in r²SCAN, by up to 2 eV in the widest gaps."}, "notes": ["Charges from +1 to −1 were calculated, in a supercell of 64 atoms whose images lie 9.9 Å apart. There, at one mean-value k-point, away from Γ, VASP relaxed nine defect structures with PBEsol, and then, with r²SCAN, the best at each charge that the defect held. A relaxation stops, often at its first step in the second functional, once it is predicted to gain under 4 meV more in the first or 8 meV in the second, and that gain is counted. One that runs out of steps may have up to 50 meV left. The size correction (after Kumagai and Oba) uses a static permittivity of 6.0 to 7.0 by axis.", "Only the nearest neighbours are listed, so longer bonds may be left out.", "In such a compound of Pd, HSE06's gap may be too wide as well as too narrow, and the levels' depths err with it.", "The remaining notes are on the crystal's structure and ground state.", "In our tests on compounds of Rh, Ir, Pd, Pt or Au with oxygen or a halogen, the gap in r²SCAN was typically 30 to 50% narrower than HSE06's, which may itself be too wide."], "caution": "Some of these results are doubtful; see the notes after them.", "structure": {"cell": {"a": 4.954, "c": 13.646}, "sites": [["Zn", "3a", 0, 0, 0], ["Pd", "3b", 0, 0, 0.5], ["F", "18f", 0.0102, 0.3594, 0.2485]], "relaxed_in": "r²SCAN", "starting_structure": "a measured one from the Crystallography Open Database"}, "values": {"host_band_gap_eV": 3.87, "stable_charges": [0, -1], "further_charges_may_be_stable": true, "transition_levels": [{"charges": "0/-1", "above_valence_band_eV": null, "below_conduction_band_eV": null}]}, "ground_state": {"method": "r²SCAN", "program": "our DFT code", "energy_above_hull_meV_per_atom": 0, "magnetic_order": "none"}, "notes_on_the_results": {"notes": ["VASP then ran HSE06 on two of the defect's structures and on the perfect cell, with the atoms held. Those are the states that were stable in r²SCAN or might become so, and the hybrid hasn't tested any other charge. The valence-band top is the perfect cell's highest level, moved by r²SCAN's step from its k-point to the true top, and the gap of 3.9 eV is HSE06's by our DFT code.", "As the Fermi level rises through the gap, the defect's charge goes from 0 to −1. (0/−1) isn't settled: at a charge of 0, the study in r²SCAN, with self-interaction taken out, traps its hole, and the hybrid binds it less than that study does, and by under 0.6 eV if at all, on a structure from that study. It isn't known whether the defect can turn positive.", "Counting from the valence-band top, the study from r²SCAN's energies, in the same gap, has (0/−1) at 1.12 eV. That study's energy at a charge of 0 isn't plain r²SCAN's, whose self-interaction tends to spread a carrier. The trapped hole's energy is taken from its orbital, as calculated in the same structure without that carrier.", "At a charge of −1, it has 6 F at 2.00 to 2.03 Å, where Zn had 6 F at 2.01 Å.", "With self-interaction taken out, the study in r²SCAN traps a hole 1.12 eV from the valence-band top, at a charge of 0. Methods can differ by half an eV or more on such a carrier, even on one structure.", "These further numbers aren't settled. A state at a charge of 0 isn't counted, since a carrier is bound less than in r²SCAN with its self-interaction taken out. If it is counted, then by HSE06's own states, at 0 and −1, (0/−1) lies 0.57 eV above the valence-band top.", "No starting structure put a second hole into the first one's distortion, so a state with two may lie lower than any here, which would deepen its level or add one."]}, "run_times": {"this_property": ["Our DFT code, r²SCAN single point (8 atoms, 100 k-points): 5 s on 4 vCPUs (AMD EPYC).", "Our DFT code, HSE06 single point with band energies (8 atoms, 100 k-points, bands at 1 k-point): 22 s on 16 vCPUs (AMD EPYC).", "Our DFT code, r²SCAN single point with band energies (8 atoms, 6×6×6 k-mesh, bands at 4 k-points): 6 s on 4 vCPUs (AMD EPYC).", "Our DFT code, r²SCAN DFPT Γ-point phonons, permittivity and Born charges with their ground state (8 atoms, 196 k-points, further k-points of its own for the field's response): 17 s on 16 vCPUs (AMD EPYC).", "pydefect, finite-size charge corrections, 14 runs: 2 to 3 s each on 4 vCPUs, summing to 33 s.", "Its runs, timed or not, include those on the perfect crystal, and the semilocal search for the defect's structures."]}}